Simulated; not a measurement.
{"material": "amorphous SiO₂/largely crystalline HfO₂ with an oxide layer of 75% P and 25% Po", "family": "dipole layers between amorphous silica and largely crystalline hafnia", "design": {"dopant": "P", "codopant": "Po", "share": 25}, "added_cations_1e14_per_cm2": {"P": 5.44, "Po": 1.81}, "method": "Learned potentials made this structure. NEP89 quenched the two films, and PET-MAD relaxed them, and then, with every mass set to 25 u, melted the middle of the stack at 5000 K, held it at 3200 K for 4.5 ps, cooled it to 1400 K in 9 ps and then to 100 K, and relaxed it. r²SCAN at 500 eV (PAW, Γ point, dipole correction) then relaxed it for up to 12 steps, towards 0.12 eV/Å. Atoms tagged 0 stayed where the potentials put them, and those tagged 2 moved as one body. The undoped stacks' and crystalline oxides' values were calculated beforehand in the DFT code, with the same PAW files. A threshold shift is the vacuum step of a blank, which is the same stack with a layer of HfO₂, less this stack's. In trials with P alone, no chain of bonds joined the silica to the hafnia in 3 of 16 cells. The shift of such a cell is that of two separate faces with the oxide between them, and not of a bonded gate stack.", "check_against_measurements": "This method missed its check: for six elements, differences between mean shifts were 0.32 V off, where 0.25 was allowed and predicting no change gives 0.44. That supports a large change's direction, and not its size. The other quantities are unchecked. No measured shift was compared for P. No measured shift was compared for Po.", "limits": "There is no silicon channel, gate metal or fixed charge, and the layer was put at the interface by hand. The potentials have no explicit long-range electrostatics. PET-MAD's energies favour large dipoles more than r²SCAN's do, so it probably exaggerates differences between layers. The slab's free faces can set its gap. The melt's height is fixed by an assumed volume for each oxide, which the added thickness mostly repeats.", "note": "This is one small glass. Its step scatters from glass to glass by 0.6 to 1.2 V, depending on the layer, so only the mean of many is a prediction. A state's shares are as the DFT code divides it among the atoms, and another division would give other shares.", "zero_of_the_shifts": "The blank only adds HfO₂ to HfO₂, which should shift nothing, yet its vacuum step lies 0.26 ± 0.05 V from that of the stack with no layer, for an unknown cause. So the zero of these shifts is unsure by about that much, and those from the blank were mostly more negative than the measured ones.", "threshold_shift_of_all_cells_V": {"mean": -1.216, "standard_error": 0.086, "cells": 121, "mean_from_the_stack_with_no_layer": -0.967}, "r2SCAN": {"vacuum_step_hafnia_less_silica_eV": -0.998, "slab_gap_eV": 1.137, "highest_filled_state_shares": {"O": 0.96, "Si": 0.0, "Hf": 0.04, "P": 0.0, "Po": 0.0}, "lowest_empty_state_shares": {"O": 0.47, "Si": 0.0, "Hf": 0.05, "P": 0.0, "Po": 0.47}, "threshold_shift_V": -1.005, "largest_force_left_eV_per_angstrom": 0.198, "dopants": {"P": {"effective_coordination_number": 3.97, "oxygen_bond_angstrom": 1.534, "share_of_its_oxygens_on_Si": 0.33, "share_of_its_oxygens_on_Hf": 0.54}, "Po": {"effective_coordination_number": 3.67, "oxygen_bond_angstrom": 2.112, "share_of_its_oxygens_on_Si": 0.25, "share_of_its_oxygens_on_Hf": 0.38}}, "Si_O_Si_bridges": 43, "oxygens_on_one_Si": 11, "O_O_bonds": 0}, "structure_from_the_learned_potentials": {"cell_angstrom": [10.5, 10.5, 31.0], "elements": "O O Si O Si Si Si O O O O Si O O O O O O O Si O Si O Si O Si Si O O Si O Si O O O O O Si O O Si O Si Si O O Si O O O O Si Si O O O Si O Si O O O O O O O O Si O Si Si O Hf O O Hf O Hf O O Hf O Hf O O O O O Hf Hf O O Hf O O O O Hf O O Hf O O O O O O O Hf Hf O O O O Hf O Hf O Hf Hf O O Hf Hf Hf O O Hf O O Hf O Hf O O O O Hf O Hf O O O O P O O P O O O O O O O O O O P Po P O P O O P O O O Po O", "tags": "011100011011011010010101011011011011110001000101111110110001100010011101221111111222212112211211212112111122122121222221122211212222211122112121111111111111111111111111111", "positions_angstrom": [[1.367, 3.552, 9.314], [1.261, 5.244, 11.403], [6.885, 4.887, 9.842], [4.7, 4.137, 12.135], [2.68, 0.043, 7.519], [1.785, 3.06, 7.817], [7.221, 2.867, 6.202], [4.151, 9.407, 13.155], [8.79, 9.344, 11.319], [1.906, 1.447, 7.75], [6.304, 10.406, 11.771], [3.672, 7.998, 12.488], [5.672, 4.278, 8.906], [2.643, 2.049, 15.894], [4.65, 6.784, 12.806], [3.459, 10.0, 8.865], [3.361, 3.652, 14.208], [0.466, 3.497, 6.892], [2.461, 7.602, 8.844], [2.713, 3.975, 15.678], [6.526, 1.433, 5.801], [0.299, 10.198, 13.677], [8.234, 2.994, 7.555], [7.622, 10.316, 10.758], [9.153, 5.465, 6.825], [5.533, 5.495, 12.457], [8.695, 1.889, 14.081], [6.089, 9.77, 7.035], [8.36, 1.228, 10.546], [5.077, 0.209, 12.843], [8.081, 5.749, 9.143], [10.363, 9.001, 11.085], [10.138, 3.103, 11.264], [5.876, 3.805, 6.415], [1.088, 4.062, 15.631], [10.475, 7.424, 11.343], [6.292, 5.799, 11.05], [1.124, 3.702, 10.93], [10.291, 7.312, 8.138], [7.688, 7.738, 7.613], [4.943, 3.433, 7.726], [9.157, 3.174, 14.913], [8.811, 6.591, 7.946], [9.366, 3.856, 6.672], [3.839, 0.305, 6.371], [3.805, 8.395, 10.948], [5.399, 0.698, 6.767], [2.273, 2.951, 11.805], [0.077, 6.124, 13.632], [7.936, 7.301, 14.331], [2.187, 7.439, 12.753], [0.9, 6.531, 12.319], [8.579, 2.639, 11.281], [5.242, 8.067, 8.825], [7.631, 3.666, 10.541], [1.54, 7.778, 15.635], [3.756, 8.474, 9.396], [8.5, 3.417, 5.283], [6.584, 8.789, 8.202], [4.25, 1.558, 12.51], [9.976, 9.006, 14.349], [1.533, 9.385, 7.222], [3.312, 3.668, 7.516], [7.314, 9.8, 9.251], [5.612, 0.603, 14.337], [0.505, 9.265, 9.615], [5.182, 1.82, 7.958], [10.262, 3.294, 16.087], [7.939, 2.46, 12.782], [3.627, 3.062, 12.712], [1.046, 8.33, 8.401], [0.761, 9.834, 12.17], [8.474, 9.559, 24.183], [4.976, 0.494, 25.71], [7.04, 4.819, 19.808], [6.886, 9.297, 21.063], [10.122, 6.887, 20.899], [6.512, 5.624, 21.519], [8.065, 4.379, 22.091], [3.749, 8.866, 19.637], [10.289, 8.769, 21.156], [10.222, 5.427, 23.901], [1.47, 4.308, 24.187], [3.224, 0.171, 23.898], [3.222, 5.418, 23.892], [1.468, 6.427, 17.72], [10.224, 0.176, 23.89], [6.127, 1.715, 16.536], [3.35, 8.188, 21.502], [6.724, 6.894, 25.283], [1.472, 0.493, 25.711], [4.223, 5.288, 19.159], [5.946, 1.394, 18.584], [1.469, 2.935, 25.661], [5.009, 9.553, 21.995], [6.972, 7.403, 21.042], [4.969, 2.936, 25.665], [7.766, 4.664, 17.887], [3.222, 2.892, 23.705], [7.899, 0.824, 15.055], [8.201, 3.03, 20.585], [8.471, 5.746, 25.717], [1.733, 10.465, 17.066], [1.624, 9.232, 22.042], [4.3, 0.198, 17.962], [1.731, 4.017, 22.053], [10.222, 8.149, 23.704], [6.723, 8.148, 23.7], [0.419, 5.857, 19.427], [10.224, 6.897, 25.289], [4.973, 5.745, 25.706], [6.335, 10.024, 19.254], [10.224, 2.9, 23.703], [9.66, 1.801, 20.96], [3.224, 6.891, 25.28], [3.223, 8.144, 23.696], [10.225, 1.643, 25.285], [6.725, 0.175, 23.893], [6.724, 1.641, 25.288], [3.166, 5.062, 20.95], [8.586, 9.637, 22.016], [8.474, 0.493, 25.711], [1.473, 9.558, 24.182], [3.224, 1.641, 25.289], [2.377, 10.294, 18.971], [4.919, 4.012, 21.93], [8.473, 8.188, 25.656], [5.136, 8.831, 17.822], [4.972, 8.186, 25.654], [8.475, 2.935, 25.658], [4.973, 4.303, 24.186], [6.724, 5.422, 23.895], [8.474, 4.31, 24.188], [7.615, 2.644, 18.603], [6.469, 1.696, 20.794], [9.836, 4.168, 19.95], [1.475, 8.187, 25.655], [4.974, 9.557, 24.182], [4.536, 6.495, 21.67], [0.824, 2.86, 20.68], [1.475, 5.746, 25.712], [0.827, 9.251, 19.528], [6.718, 2.896, 23.708], [6.818, 7.646, 18.182], [2.386, 6.902, 16.565], [2.943, 5.71, 15.734], [6.316, 9.749, 16.33], [6.465, 0.567, 15.607], [4.64, 2.869, 19.06], [5.696, 7.07, 15.557], [2.062, 1.425, 20.026], [1.528, 0.234, 14.627], [9.612, 4.027, 17.323], [9.901, 1.017, 13.51], [8.966, 6.438, 18.462], [5.779, 4.427, 17.391], [8.95, 8.514, 17.06], [1.799, 4.321, 19.568], [4.519, 4.156, 18.188], [4.741, 1.872, 21.945], [6.857, 6.368, 14.978], [3.541, 7.761, 17.123], [1.578, 1.004, 15.989], [6.476, 5.34, 13.794], [8.634, 8.764, 19.556], [8.347, 7.906, 18.309], [0.202, 1.697, 16.304], [2.134, 6.706, 20.691], [3.393, 3.856, 17.196], [9.876, 7.21, 15.287], [7.692, 5.523, 15.996]]}, "structure_after_r2SCAN": {"cell_angstrom": [10.5, 10.5, 31.0], "elements": "O O Si O Si Si Si O O O O Si O O O O O O O Si O Si O Si O Si Si O O Si O Si O O O O O Si O O Si O Si Si O O Si O O O O Si Si O O O Si O Si O O O O O O O O Si O Si Si O Hf O O Hf O Hf O O Hf O Hf O O O O O Hf Hf O O Hf O O O O Hf O O Hf O O O O O O O Hf Hf O O O O Hf O Hf O Hf Hf O O Hf Hf Hf O O Hf O O Hf O Hf O O O O Hf O Hf O O O O P O O P O O O O O O O O O O P Po P O P O O P O O O Po O", "tags": "011100011011011010010101011011011011110001000101111110110001100010011101221111111222212112211211212112111122122121222221122211212222211122112121111111111111111111111111111", "positions_angstrom": [[1.367, 3.552, 9.314], [1.47, 5.127, 11.39], [6.944, 4.804, 9.84], [4.778, 3.983, 12.075], [2.68, 0.043, 7.519], [1.785, 3.06, 7.817], [7.221, 2.867, 6.202], [4.238, 9.236, 13.153], [8.847, 9.181, 11.299], [1.906, 1.447, 7.75], [6.408, 10.24, 11.782], [3.731, 7.848, 12.475], [5.672, 4.278, 8.906], [2.865, 1.683, 15.789], [4.721, 6.638, 12.807], [3.459, 10.0, 8.865], [3.522, 3.331, 14.132], [0.466, 3.497, 6.892], [2.461, 7.602, 8.844], [2.889, 3.559, 15.612], [6.526, 1.433, 5.801], [0.446, 9.958, 13.695], [8.234, 2.994, 7.555], [7.709, 10.206, 10.763], [9.153, 5.465, 6.825], [5.588, 5.331, 12.475], [8.87, 1.634, 14.043], [6.089, 9.77, 7.035], [8.482, 1.111, 10.618], [5.16, 0.028, 12.806], [8.081, 5.749, 9.143], [10.425, 8.871, 11.072], [10.232, 3.05, 11.278], [5.876, 3.805, 6.415], [1.249, 3.637, 15.553], [10.608, 7.287, 11.255], [6.415, 5.66, 11.122], [1.223, 3.604, 10.926], [10.291, 7.312, 8.138], [7.688, 7.738, 7.613], [4.943, 3.433, 7.726], [9.213, 2.739, 15.152], [8.811, 6.591, 7.946], [9.366, 3.856, 6.672], [3.839, 0.305, 6.371], [3.811, 8.285, 10.944], [5.399, 0.698, 6.767], [2.372, 2.775, 11.721], [0.125, 5.911, 13.51], [7.959, 7.032, 14.36], [2.253, 7.302, 12.796], [1.003, 6.393, 12.264], [8.686, 2.564, 11.274], [5.242, 8.067, 8.825], [7.72, 3.55, 10.482], [1.619, 7.349, 15.721], [3.756, 8.474, 9.396], [8.5, 3.417, 5.283], [6.584, 8.789, 8.202], [4.366, 1.363, 12.393], [10.083, 8.765, 14.332], [1.533, 9.385, 7.222], [3.312, 3.668, 7.516], [7.314, 9.8, 9.251], [5.663, 0.415, 14.314], [0.505, 9.265, 9.615], [5.182, 1.82, 7.958], [10.49, 2.848, 16.145], [8.156, 2.388, 12.818], [3.735, 2.854, 12.61], [1.046, 8.33, 8.401], [0.855, 9.635, 12.17], [8.783, 8.659, 24.131], [5.285, -0.406, 25.659], [7.452, 4.172, 19.75], [7.232, 8.514, 20.881], [10.536, 6.29, 20.748], [6.877, 4.883, 21.5], [8.345, 3.468, 22.043], [4.098, 8.165, 19.641], [10.638, 8.171, 21.036], [10.53, 4.526, 23.85], [1.778, 3.407, 24.135], [3.533, -0.729, 23.847], [3.531, 4.518, 23.841], [1.734, 5.845, 17.715], [10.533, -0.724, 23.839], [6.531, 1.17, 16.481], [3.684, 7.394, 21.43], [7.032, 5.994, 25.232], [1.78, -0.407, 25.66], [4.62, 4.558, 19.167], [6.309, 0.705, 18.447], [1.778, 2.035, 25.61], [5.396, 8.765, 21.94], [7.373, 6.628, 20.985], [5.277, 2.036, 25.614], [8.018, 4.134, 17.829], [3.53, 1.992, 23.653], [8.039, 0.374, 14.697], [8.7, 2.317, 20.42], [8.78, 4.846, 25.666], [2.089, 10.135, 17.104], [1.963, 8.4, 21.986], [4.695, -0.523, 17.779], [2.093, 3.189, 22.002], [10.531, 7.249, 23.653], [7.031, 7.248, 23.649], [0.786, 5.126, 19.382], [10.532, 5.996, 25.238], [5.282, 4.845, 25.655], [6.7, 9.33, 19.06], [10.533, 2.0, 23.652], [10.107, 0.99, 20.728], [3.532, 5.991, 25.228], [3.532, 7.244, 23.644], [10.533, 0.743, 25.233], [7.033, -0.725, 23.842], [7.033, 0.741, 25.237], [3.538, 4.253, 20.919], [8.846, 8.874, 21.959], [8.783, -0.407, 25.659], [1.782, 8.658, 24.131], [3.532, 0.741, 25.238], [2.844, 9.599, 18.922], [5.292, 3.121, 21.87], [8.781, 7.288, 25.605], [5.542, 8.134, 17.472], [5.281, 7.286, 25.603], [8.784, 2.035, 25.607], [5.281, 3.403, 24.134], [7.033, 4.522, 23.843], [8.782, 3.41, 24.137], [7.948, 2.031, 18.512], [6.895, 0.917, 20.707], [10.282, 3.469, 20.038], [1.784, 7.286, 25.604], [5.283, 8.657, 24.131], [4.923, 5.665, 21.648], [1.308, 2.04, 20.592], [1.784, 4.845, 25.661], [1.185, 8.72, 19.449], [7.027, 1.996, 23.656], [7.156, 6.959, 18.162], [2.537, 6.445, 16.546], [3.091, 5.311, 15.647], [6.592, 9.231, 15.984], [6.686, 0.122, 15.409], [4.936, 2.147, 18.813], [5.879, 6.704, 15.803], [2.729, 0.652, 20.157], [1.716, -0.194, 14.665], [9.962, 3.588, 17.443], [10.184, 0.876, 13.55], [9.328, 5.856, 18.379], [6.079, 3.82, 17.283], [9.184, 8.02, 17.055], [2.207, 3.514, 19.489], [4.823, 3.513, 18.08], [5.52, 1.055, 22.136], [7.0, 6.037, 15.044], [3.672, 7.334, 17.102], [1.844, 0.609, 16.001], [6.444, 5.106, 13.875], [8.964, 8.126, 19.523], [8.674, 7.282, 18.273], [0.459, 1.272, 16.346], [2.517, 5.884, 20.645], [3.657, 3.467, 17.095], [9.994, 6.938, 15.197], [7.897, 5.16, 15.959]]}, "run_times": ["melt and quench of 2 cells with the learned potential PET-MAD, 64 runs (171 atoms): 2,550 to 6,141 s each on 4 vCPUs (AMD EPYC, Intel Xeon).", "r²SCAN relaxation, 126 runs (171 atoms): 370 to 3,231 s each on 16 vCPUs (AMD EPYC, Intel Xeon).", "HSE06 single point, 4 runs (171 atoms): 713 to 1,000 s each on 16 vCPUs (AMD EPYC)."]}